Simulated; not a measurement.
{"subject": "Segregation of S in place of Co to the coincidence interface of B20 CoSi(001) with Ta-terminated WC-type TaN(0001)", "series": ["Guests in place of Co at the coincidence interface of B20 CoSi(001) with Ta-terminated WC-type TaN(0001), in which the guest changes", "S in place of Co at the interfaces of CoSi (B20), in which the other material or the faces that meet changes"], "method": "Plane-wave PAW r²SCAN, at a cutoff of 510 eV, with no spin–orbit coupling, zero-point energy or entropy. The periodic cell has 307 sites and one guest for every 1.54 nm² of the interface, 8.8 Å from its images. Its size is fixed, and its second interface, whose atoms are held, is 11.5 Å away across the CoSi. The learned potential PET-MAD proposed forms at the interface from 100 starts. r²SCAN relaxed 9 of those forms, mostly the likeliest to be lowest. The perfect crystal, in a cell of 128 sites, was searched likewise. Throughout, the perfect crystal included, the guest replaces one Co atom. It may prefer another sort of site, which isn't compared here. A guest beside a vacancy wasn't tried, and a large one may lie lower there. Nor was it tried on the sites of the TaN or inside that, where it may lie lower. Relaxations ran to 0.015 eV/Å, looser than the program's default, on 3 k-points with a Gaussian smearing of 0.25 eV. Each energy is a single point on 18 k-points, at a smearing of 0.15 eV, with a search for lower electronic states, extrapolated to no smearing. In those the program solves a few k-points and interpolates to the rest, which isn't its default, and the search's trials take a coarser mesh. The other cells' meshes are about as dense. The other methods are such single points on r²SCAN's lowest structures, scaled to their own volume of CoSi: PBEsol (480 eV, lengths × 1.0007) and RPBE (480 eV, lengths × 1.0174). Neighbours are an element's atoms up to 1.25 times as far as its nearest. A segregation energy is a form's energy less that of the guest's lowest form in the perfect crystal, so a negative one means that the interface binds it. The perfect crystal's lowest form was also relaxed in r²SCAN in a cell of 432 sites. That changes its lowest energy by -0.16 eV in r²SCAN, and the segregation energies count from there. PBEsol and RPBE take r²SCAN's change. Whether the guest would dissolve or precipitate isn't tested.", "known_errors": "In our tests on 6 cases at interfaces, twice the area moved the lowest segregation energy by 0.04 eV on average (8% of the mean size, and at most 0.11 eV), and the change in the work of separation by 0.07 eV on average (8% of the mean size, and at most 0.18 eV). Harder searches on other potentials found a form over 0.05 eV lower, in the bulk or at the interface, in none of 20 random cases, and on the faces in 4 of 20. None of those tests had a compound wire or SiO2. ", "lab_check": "Too few measurements could be compared to pass or fail our segregation energies at interfaces. Against the only one, a loosely measured enthalpy at Al's interface with Al₂O₃, r²SCAN bound the guest too weakly, by 57% of the measured size.", "clean_interface": {"method": "r²SCAN", "surface_cells_of_wire_and_partner": [8, 21], "angle_between_their_shortest_lattice_vectors_deg": 0.0, "wire_strain_percent": 0, "partner_principal_strains_percent": [-0.5, -1.5], "wire_thickness_A": 11.5, "partner_thickness_A": 10.9, "wire_atoms_in_a_full_layer": 32, "wire_atoms_added_at_the_interface": 0, "wires_outer_layers": [{"atoms": 32, "spacing_from_the_partners_first_layer_A": 2.45}], "pairs_across_the_interface": {"Co-N": {"shortest_A": 3.55}, "Co-Ta": {"shortest_A": 2.39, "within_3.55_A": {"pairs_per_nm2": 27.3, "mean_A": 2.94}}, "Si-N": {"shortest_A": 3.57}, "Si-Ta": {"shortest_A": 2.43, "within_3.37_A": {"pairs_per_nm2": 27.3, "mean_A": 2.88}}}, "work_of_separation_J_m2": 4.14, "work_of_parting_one_layer_within_the_wire_J_m2": 3.03, "doubts": ["Some of these results are doubtful; see the notes after them."], "found_by": "learned potentials' searches over translations and the number of the wire's formula units, with the lowest forms relaxed in r²SCAN. The orientation and termination were chosen, and the interface was kept sharp.", "notes_on_the_results": {"doubts": ["It has an electronic state 0.25 eV a cell below the one in which it was relaxed."]}}, "doubts": ["Some of these results are doubtful; see the notes after them."], "in_the_perfect_crystal": [{"form": "in place of Co", "r²SCAN": {"site_without_the_guest": {"neighbours": "7 Si at a mean 2.35 Å and 6 Co at a mean 2.70 Å", "Voronoi_volume_A3": 10.5}, "guest_off_that_site_A": 0.69, "guest_to_neighbours_A": {"Co": [2.15, 2.23], "Si": [2.23, 2.27, 2.38, 2.55, 2.57]}, "guest_Voronoi_volume_A3": 11.4, "largest_move_of_the_host_A": 0.28, "guest_Bader_charge_e": -1.32}}], "at_the_interface": [{"form": "in place of Co, 0.6 Å from the plane", "such_places_per_nm2": 0.65, "r²SCAN": {"site_without_the_guest": {"neighbours": "5 Si at a mean 2.31 Å, 2 Ta at a mean 2.68 Å and 3 Co at a mean 2.60 Å", "Voronoi_volume_A3": 11.5}, "guest_off_that_site_A": 1.23, "guest_to_neighbours_A": {"Co": [2.12], "Si": [2.19, 2.48], "Ta": [2.32, 2.33, 2.51]}, "guest_Voronoi_volume_A3": 12.9, "largest_move_of_the_host_A": 0.32, "guest_Bader_charge_e": -1.42, "segregation_energy_eV": -3.32}}, {"form": "in place of Co, 0.6 Å from the plane", "such_places_per_nm2": 0.65, "r²SCAN": {"site_without_the_guest": {"neighbours": "5 Si at a mean 2.33 Å, 3 Ta at a mean 2.77 Å and 3 Co at a mean 2.61 Å", "Voronoi_volume_A3": 11.6}, "guest_off_that_site_A": 0.93, "guest_to_neighbours_A": {"Si": [2.16, 2.64], "Co": [2.25], "Ta": [2.34, 2.36, 2.4]}, "guest_Voronoi_volume_A3": 13.0, "largest_move_of_the_host_A": 0.28, "guest_Bader_charge_e": -1.4, "segregation_energy_eV": -3.3}}, {"form": "off its site, 0.5 Å from the plane, with one Co site left empty 1.5 Å away", "such_places_per_nm2": 0.65, "r²SCAN": {"site_without_the_guest": {"neighbours": "5 Si at a mean 2.29 Å, 2 Ta at a mean 2.66 Å and 3 Co at a mean 2.66 Å", "Voronoi_volume_A3": 11.5}, "guest_off_that_site_A": 1.51, "guest_to_neighbours_A": {"Co": [2.03], "Ta": [2.29, 2.34, 2.45], "Si": [2.43, 2.59]}, "guest_Voronoi_volume_A3": 13.3, "largest_move_of_the_host_A": 0.56, "guest_Bader_charge_e": -1.16, "segregation_energy_eV": -3.22}}, {"form": "in place of Co, 0.8 Å from the plane", "such_places_per_nm2": 0.65, "r²SCAN": {"site_without_the_guest": {"neighbours": "6 Si at a mean 2.38 Å, 5 Co at a mean 2.69 Å and 2 Ta at a mean 3.29 Å", "Voronoi_volume_A3": 11.9}, "guest_off_that_site_A": 1.15, "guest_to_neighbours_A": {"Co": [2.2, 2.21], "Ta": [2.38, 2.47], "Si": [2.44, 2.58, 2.7, 2.77]}, "guest_Voronoi_volume_A3": 13.0, "largest_move_of_the_host_A": 0.6, "guest_Bader_charge_e": -1.04, "segregation_energy_eV": -2.83}}, {"form": "in place of Co, 0.5 Å from the plane", "such_places_per_nm2": 0.65, "r²SCAN": {"site_without_the_guest": {"neighbours": "5 Si at a mean 2.32 Å, 3 Ta at a mean 2.75 Å and 3 Co at a mean 2.65 Å", "Voronoi_volume_A3": 11.6}, "guest_off_that_site_A": 1.3, "guest_to_neighbours_A": {"Co": [2.05], "Ta": [2.31, 2.39, 2.42], "Si": [2.38, 2.48]}, "guest_Voronoi_volume_A3": 13.3, "largest_move_of_the_host_A": 0.65, "guest_Bader_charge_e": -1.36, "segregation_energy_eV": -2.77}}, {"form": "in place of Co, 0.7 Å from the plane (the roomiest site)", "such_places_per_nm2": 0.65, "r²SCAN": {"site_without_the_guest": {"neighbours": "6 Si at a mean 2.39 Å, 5 Co at a mean 2.77 Å and 3 Ta at a mean 3.26 Å", "Voronoi_volume_A3": 12.3}, "guest_off_that_site_A": 1.15, "guest_to_neighbours_A": {"Co": [2.19], "Ta": [2.32, 2.51, 2.72], "Si": [2.34, 2.61, 2.63]}, "guest_Voronoi_volume_A3": 13.7, "largest_move_of_the_host_A": 0.32, "guest_Bader_charge_e": -1.16, "segregation_energy_eV": -2.63}}, {"form": "in place of Co, 2.7 Å from the plane (the tightest site)", "such_places_per_nm2": 0.65, "r²SCAN": {"site_without_the_guest": {"neighbours": "7 Si at a mean 2.33 Å and 6 Co at a mean 2.68 Å", "Voronoi_volume_A3": 10.2}, "guest_off_that_site_A": 1.47, "guest_to_neighbours_A": {"Co": [2.1, 2.1], "Si": [2.12, 2.16, 2.56]}, "guest_Voronoi_volume_A3": 12.3, "largest_move_of_the_host_A": 1.04, "guest_Bader_charge_e": -1.35, "segregation_energy_eV": -1.28}}], "lowest_form": {"segregation_energy_eV": {"r²SCAN": -3.32, "PBEsol": -3.09, "RPBE": -2.9}, "agreement": "The methods agree on the sign. In r²SCAN, PBEsol and RPBE the interface binds the guest. They span 0.42 eV, or 13% of the largest."}, "cohesion": {"method": "The cell is parted between its two materials by 13 Å of vacuum, with a dipole correction, and relaxed. The change in the work of separation is the guest's energy on the faces less that in its lowest form at the interface (Rice and Wang's measure), so a positive one strengthens it and a negative one embrittles it. This is ideal brittle parting, with no plasticity, and it matters only as far as the guest gathers there. r²SCAN relaxed 10 forms on the faces, all but one from the potential. The two materials stay joined at the cell's second interface.", "lab_check": "This sort missed its lab check, of the sign of a guest's effect on adhesion. With the guest in the lowest form that counted on either face, r²SCAN (in some cases r²SCAN+rVV10) had the right sign in 12 of 13 cases where it lowers a measured adhesion, and in 6 of 11 where it raises one (3 of 11 before we found values on oxides' faces unsound, and stopped counting them). With the guest kept on the wire's face those were 9 of 13 and 9 of 11. Most of the measurements are loose, and a bare face can be far more reactive than a real one.", "doubts": ["Some of these results are doubtful; see the notes after them."], "with_the_guest_on_the_face_of_the_wire": {"form": "1.2 Å beyond the outermost plane of the face of CoSi, with one Co site left empty 2.9 Å away", "r²SCAN": {"site_without_the_guest": {"neighbours": "5 Si at a mean 2.31 Å and 3 Co at a mean 2.69 Å"}, "guest_off_that_site_A": 2.86, "guest_to_neighbours_A": {"Si": [2.21, 2.28], "Co": [2.52, 2.58]}, "largest_move_of_the_host_A": 0.27, "guest_Bader_charge_e": -1.12, "change_in_work_function_eV": -0.01, "segregation_energy_eV": -5.64}, "change_in_work_of_separation_eV_per_guest": {"r²SCAN": -2.32, "PBEsol": -1.95, "RPBE": -2.1}, "at_this_coverage": {"r²SCAN": {"J_m2": -0.24, "percent_of_the_clean_work": -5.8}}, "agreement": "The methods agree on the sign. In r²SCAN, PBEsol and RPBE it lowers the work of this parting, which isn't the easiest. They span 0.37 eV, or 16% of the largest."}, "with_the_guest_on_the_face_of_the_other_material": {"form": "1.8 Å beyond the outermost plane of the face of TaN, with one Co site left empty on the other face", "r²SCAN": {"site_without_the_guest": {"neighbours": "5 Si at a mean 2.31 Å and 3 Co at a mean 2.68 Å"}, "guest_to_neighbours_A": {"Ta": [2.46, 2.46, 2.47], "N": [3.2]}, "largest_move_of_the_host_A": 0.19, "guest_Bader_charge_e": -1.04, "change_in_work_function_eV": 0.0, "segregation_energy_eV": -8.04}, "change_in_work_of_separation_eV_per_guest": {"r²SCAN": -4.73, "PBEsol": -4.45, "RPBE": -4.57}, "at_this_coverage": {"r²SCAN": {"J_m2": -0.49, "percent_of_the_clean_work": -11.9}}, "agreement": "The methods agree on the sign. In r²SCAN, PBEsol and RPBE it lowers the work of separation of the interface. They span 0.28 eV, or 6% of the largest."}, "notes_on_the_results": {"doubts": ["A form on the CoSi that relaxed about 0.1 eV lower than the one given there isn't counted, since in it the guest and another defect lie apart.", "In r²SCAN and RPBE, on the faces, the cell without the guest is magnetic, which may be an artefact.", "The clean CoSi parts more easily within itself, so this isn't where the joint would break, and its own atoms may also gain by staying on the other face."]}}, "structure": {"about": "The lowest form at the interface, relaxed in r²SCAN, in Å, from the guest outwards. The interface is normal to z.", "cell": [[8.764, 0.0, 0.0], [-4.382, 17.529, 0.0], [-0.312, -1.051, 22.454]], "atoms": "S 0.00 0.00 0.00; Co -0.26 1.48 -1.50; Si -1.24 -0.88 -1.58; Ta 1.59 -0.61 1.58; Ta -1.52 -0.60 1.67; Si 1.89 1.47 -0.66; Ta 0.01 1.95 1.57; Si -2.43 1.37 -0.68; N 0.05 0.29 3.07; Si 1.71 -2.73 -0.58; Co -0.25 -2.87 -1.60; Co 1.93 0.48 -2.68; Si 3.18 -0.70 -0.89; Co -3.27 -0.74 -0.55; Si 1.06 -1.58 -2.82; Ta 0.03 -3.08 1.52; Si -0.34 0.56 -3.60; Si -2.25 -2.82 -0.66; Co 0.95 3.56 -0.41; Co -2.53 0.51 -2.76; Ta -2.87 2.01 1.71; Si -1.21 3.56 -1.10; Ta 2.99 2.04 1.57; Si 1.04 2.78 -2.72; N -1.41 -2.24 3.08; N 1.52 -2.25 3.04; N -2.89 0.29 3.10; N 2.96 0.32 3.06; Co -1.26 -1.69 -3.71; N -1.39 2.79 3.10; N 1.52 2.79 3.10; Ta -2.93 -3.08 1.67; Co -1.27 2.69 -3.55; Ta 3.00 -3.16 1.61; Ta 4.39 -0.59 1.62; Si -3.45 -1.63 -2.77; Ta -1.40 -0.55 4.51; Ta 1.52 -0.55 4.49; Co -3.38 3.45 -0.43; Si 3.19 3.64 -0.91; Ta 0.07 1.96 4.53; Ta -1.37 4.46 1.59; Co 0.80 -4.90 -0.50; Co 1.91 -3.86 -2.62; Co 4.01 -2.84 -1.22; Ta 1.53 4.49 1.78; Co 0.95 -0.76 -4.94; Co -4.69 1.45 -1.34; Co 3.15 -1.68 -3.65; Si -3.41 2.74 -2.69; Si -0.38 -3.83 -3.61; Co -2.54 -3.80 -2.72; Si 4.01 0.55 -3.54; Si -1.23 -5.07 -1.32; Ta 0.06 -3.06 4.48; Si 1.83 1.39 -4.93; Co 3.14 2.69 -3.55; N 0.07 -4.73 3.04; Ta -2.86 1.96 4.54; Si -2.58 1.39 -4.94; Ta 2.98 1.97 4.52; Co 1.87 4.89 -2.48; N 4.41 -2.22 3.11; Si 3.12 -4.96 -0.71; N 0.08 0.30 5.96; Co -0.34 1.41 -5.79; Ta -1.40 -5.60 1.53; Co -0.38 5.85 -1.17; Si -0.39 4.94 -3.35; Si -1.21 -0.83 -5.81; N -4.33 2.84 3.11; Co -2.54 4.87 -2.53; Ta 1.56 -5.60 1.70; Si 1.82 -3.01 -4.94; Co -3.47 -0.76 -4.93; Co 0.92 3.63 -4.79; Si 1.77 5.85 -0.40; Ta -2.86 -3.06 4.51; N 0.09 5.29 3.19; Ta 2.98 -3.06 4.51; Si -2.61 5.69 -0.42; Ta -4.33 -0.54 4.51; N -2.85 -4.77 3.07; Si -2.60 -3.00 -4.97; N 3.01 -4.75 3.12; Ta -4.29 4.55 1.65; N -1.39 -2.22 5.95; Si 3.99 -3.80 -3.45; N 1.53 -2.21 5.94; Ta -1.38 4.46 4.57; Co -0.32 -2.98 -5.82; Si 0.99 -5.95 -2.64; Ta 1.54 4.47 4.60; N -2.85 0.29 5.96; Si 3.18 -0.82 -5.79; N 2.98 0.29 5.95; N -1.38 2.80 6.00; N -2.84 5.29 3.15; Si -1.22 3.55 -5.65; N 1.53 2.79 6.00; Co -3.47 3.62 -4.79; Co -1.29 -6.04 -3.50; Ta 0.07 6.91 1.68; Co 0.94 -5.16 -4.82; Co 4.04 1.43 -5.80; Ta -1.39 -5.56 4.51; Co 5.43 -4.85 -0.48; Co -0.35 -7.20 -1.29; Co 1.86 0.51 -7.09; Ta 1.53 -5.57 4.54; Ta 4.45 -5.66 1.63; Si 1.73 -7.17 -0.43; Si 3.19 3.57 -5.65; Si 0.98 -1.67 -7.18; Si -2.53 -7.07 -0.46; Ta -1.38 -0.54 7.39; Co -2.54 0.51 -7.09; Ta 1.54 -0.53 7.41; N 0.08 -4.71 5.96; Si 0.97 2.75 -7.04; Co -4.75 5.86 -1.17; Si -4.77 4.94 -3.35; Co 3.11 -6.04 -3.50; Si 0.95 7.16 -2.51; Si 1.80 5.76 -4.72; Co 4.03 -2.97 -5.81; Ta 0.09 1.97 7.45; Ta -4.31 4.47 4.57; Ta -2.81 7.00 1.77; N 4.45 -2.21 5.95; Si -1.23 -5.21 -5.67; N -4.31 2.80 5.99; Si -2.59 5.76 -4.74; Co -1.29 7.08 -3.38; Si -0.41 0.56 -7.94; Ta 0.08 -3.03 7.39; N -1.38 -7.23 3.13; N 0.08 5.30 6.06; Co -0.37 5.79 -5.59; N 1.54 -7.27 3.13; N -2.85 -4.72 5.97; Si -3.42 -1.66 -7.20; Si -1.26 8.01 -0.84; N 3.00 -4.72 5.97; Ta 0.09 -8.03 1.64; Ta -2.84 1.96 7.43; Co 0.97 8.14 -0.32; Ta 3.00 1.96 7.41; Co 3.99 -7.15 -1.08; Co 1.84 -3.93 -7.07; Co -1.28 -1.76 -8.01; Si -3.42 7.15 -2.52; Si 3.15 -5.20 -5.67; Ta 0.08 6.96 4.61; Si 5.30 -5.94 -2.60; Si -3.42 2.77 -7.14; Co -2.53 -3.92 -7.05; Ta 4.46 -5.57 4.54; N -5.76 5.33 3.16; Ta -2.84 -3.04 7.40; Co -1.32 2.70 -7.95; N -2.84 5.30 6.03; N -1.36 7.78 3.19; N 1.54 7.76 3.16; Ta 2.99 -3.04 7.38; Ta -4.31 -0.54 7.40; Co 1.85 4.89 -6.88; Co 3.10 -1.72 -8.04; Co 1.86 -8.22 -2.46; Co 5.29 -5.13 -4.80; Co -3.50 8.07 -0.34; Ta -1.37 4.47 7.48; Ta -2.84 6.96 4.61; Co -2.56 4.88 -6.89; Ta 3.03 -8.14 1.63; Si -0.39 -3.91 -7.92; Si -0.40 -8.19 -3.35; N 0.10 0.31 8.87; Ta 1.55 4.47 7.51; Si 4.00 0.58 -7.95; Co 3.11 2.75 -7.92; Si 1.79 -7.39 -4.74; N 4.46 -7.27 3.18; N -1.37 -2.21 8.81; Ta -5.74 7.00 1.60; Si -0.44 4.95 -7.75; N 1.54 -2.18 8.81; Co -0.34 -7.34 -5.61; Ta 0.08 -8.06 4.56; N -2.85 0.28 8.81; Co 0.90 8.01 -4.63; Co -4.73 5.80 -5.58; N 3.01 0.26 8.84; Ta -1.38 -5.54 7.40; Si 0.97 -6.08 -7.07; Co 0.91 -0.72 -9.30; Ta 1.54 -5.54 7.43; N -1.36 2.77 8.89; N 1.56 2.80 8.89; N -4.30 7.81 3.14; N -1.38 -7.22 6.01; N 1.54 -7.22 6.01; Si 1.77 1.48 -9.38; Si 3.97 -8.17 -3.27; Si 3.96 -3.87 -7.92; Co -5.67 7.09 -3.36; Ta -4.30 4.47 7.46; Si -1.24 7.94 -5.51; Ta 3.00 -8.07 4.58; Co 0.89 3.68 -9.07; Co -3.47 8.00 -4.66; N -5.76 5.30 6.04; Si -5.63 8.08 -1.01; Si 0.94 7.11 -6.83; N -1.37 7.80 6.05; N 0.09 -4.65 8.84; Co -3.45 -0.73 -9.34; N 1.54 7.80 6.06; Co -1.26 -6.14 -7.83; Co 4.02 -7.34 -5.60; Si -2.60 1.44 -9.65; N 4.46 -2.22 8.79; Ta -5.76 6.97 4.59; Si 1.77 -3.00 -9.57; Si -1.22 -0.87 -10.07; Ta 5.89 -8.11 1.79; N -4.28 2.77 8.83; Co -0.34 1.52 -10.11; Ta 0.09 6.97 7.54; Ta 4.46 -5.55 7.43; Ta -1.40 -0.51 10.22; Si -2.59 -3.12 -9.52; Si -4.74 4.97 -7.80; N -2.86 -4.69 8.82; N 4.46 -7.23 6.02; N 0.10 5.31 8.98; N 3.01 -4.71 8.85; Co 3.07 -6.15 -7.91; Si -3.42 7.10 -6.94; Ta 1.54 -0.52 10.40; Co -1.34 7.03 -7.77; Co 6.21 -8.18 -2.48; Si 3.14 -0.68 -10.07; Ta 0.10 2.00 10.38; Ta -2.83 6.98 7.49; Co -3.47 3.73 -9.34; Co -0.40 -3.17 -10.15; Si 5.32 -6.06 -7.01; Co 0.92 -5.24 -9.28; Si 6.15 -7.38 -4.74; Ta 0.08 -2.93 10.30; Si -1.20 3.77 -9.98; N -2.84 5.31 8.90; N -4.30 7.81 6.04; Ta 3.06 1.91 10.22; Si 1.78 5.80 -9.06; Co 1.82 -8.30 -6.84; Ta -2.84 1.89 10.37; Ta 0.08 -8.03 7.46; Co 3.92 1.60 -10.12; Ta 5.93 -8.07 4.60; Ta 3.01 -3.02 10.18; Si 3.01 3.85 -9.94; Ta -2.85 -3.04 10.37; Si -5.61 7.95 -5.50; Ta -4.28 -0.61 10.32; Co 3.98 -3.04 -10.14; Si -0.37 -8.28 -7.71; Ta -1.39 4.45 10.34; Ta 3.00 -8.05 7.47; Si -1.30 -5.44 -9.99; N -1.38 -7.19 8.88; Ta 1.57 4.43 10.50; N 1.54 -7.15 8.88; Co -0.23 5.92 -9.90; Ta -1.39 -5.44 10.21; Si -2.59 5.90 -9.74; Ta -5.75 6.98 7.50; Si 3.18 -5.30 -10.02; Co 5.28 -5.21 -9.16; Ta 1.52 -5.43 10.39; Co -5.66 7.07 -7.67; N -5.75 5.28 8.95; Si 3.91 -8.23 -7.68; Co 0.82 7.99 -8.87; N -1.38 7.81 8.97; N 1.55 7.83 8.97; Ta -4.28 4.38 10.37; N 4.46 -7.20 8.89; Si 1.78 -7.44 -9.74; Co 6.22 -8.29 -6.82; Co -0.49 -7.58 -9.91; Ta 5.93 -8.05 7.50; Ta 4.50 -5.53 10.35; Co -4.89 6.02 -9.92; Co -3.43 7.99 -9.13; N -4.28 7.87 8.91; Ta 0.13 6.99 10.53; Si -1.20 8.00 -9.83; Ta -2.87 6.94 10.41; Ta 0.09 -7.97 10.35; Co 4.11 -7.42 -9.93; Si 6.15 -7.46 -9.13; Ta 2.98 -8.01 10.31; Ta -5.72 7.00 10.34; Si -5.92 7.98 -9.73; Ta 5.94 -8.01 10.48"}, "notes_on_the_results": {"doubts": ["r²SCAN gives CoSi moments here that are probably that functional's error, and which have moved its values at such interfaces by up to about 30%. So the other methods are the better guide.", "In r²SCAN, at the interface, the cell without the guest is magnetic, which may be an artefact."]}, "run_times": ["relaxations with the learned potential PET-MAD, which propose the guest's sites, 3 runs (128 to 307 atoms): 89 to 2,019 s each on 16 vCPUs (AMD EPYC, Intel Xeon).", "r²SCAN relaxation, 3 runs (128 atoms): 78 to 200 s each on 8 vCPUs (AMD EPYC).", "r²SCAN single point, with a search for lower electronic states, in the DFT code, 12 runs (128 to 307 atoms): 32 to 782 s each on one H200.", "r²SCAN single point, with a search for lower electronic states, in the DFT code (128 atoms): 1,354 s on 16 vCPUs (Intel Xeon).", "PBEsol stresses of the perfect crystal, for its lattice, in the DFT code (8 atoms): 11 s on 16 vCPUs (AMD EPYC).", "PBEsol single point, with a search for lower electronic states, in the DFT code, 3 runs (128 to 307 atoms): 23 to 124 s each on one H100.", "PBEsol single point, with a search for lower electronic states, in the DFT code, 5 runs (128 to 307 atoms): 21 to 97 s each on one H200.", "RPBE stresses of the perfect crystal, for its lattice, in the DFT code (8 atoms): 11 s on 16 vCPUs (AMD EPYC).", "RPBE single point, with a search for lower electronic states, in the DFT code, 4 runs (128 to 307 atoms): 24 to 180 s each on one H100.", "r²SCAN relaxation, 11 runs (307 atoms): 26 to 359 s each on one H200.", "r²SCAN relaxation, 14 runs (307 atoms): 1,120 to 2,297 s each on 16 vCPUs (AMD EPYC, Intel Xeon).", "RPBE single point, with a search for lower electronic states, in the DFT code, 4 runs (307 atoms): 61 to 393 s each on one H200.", "r²SCAN relaxation, 4 runs (307 to 432 atoms): 17 to 460 s each on one H100.", "r²SCAN single point, with a search for lower electronic states, in the DFT code, 5 runs (128 to 432 atoms): 41 to 566 s each on one H100."]}